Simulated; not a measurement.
{"formula": "C9H8Cl3NO2", "space_group": "P-1", "property": "band gap", "method": {"name": "HSE06, without phonons or spin–orbit coupling, but for the values that name the coupling", "program": "dft", "known_error": ""}, "notes": ["HSE06's band edges were sought on its k-mesh, at points where the ground state's bands lie at or near their edges, and where its own levels pointed to a narrower gap. So a place that symmetry doesn't fix is usually taken from those bands, and is only rough.", "Coordinates of k are in the reciprocal axes of the conventional cell."], "structure": {"cell": {"a": 7.25, "b": 7.055, "c": 10.775, "alpha": 98.33, "beta": 104.84, "gamma": 101.5}, "sites": [["C", "2i", -0.0033, 0.2467, 0.2935], ["C", "2i", 0.0599, 0.7729, 0.978], ["C", "2i", 0.1269, 0.3001, 0.1113], ["C", "2i", 0.1549, 0.3108, 0.2448], ["C", "2i", 0.1908, 0.8249, 0.799], ["C", "2i", 0.1833, 0.3224, 0.6586], ["C", "2i", 0.2192, 0.834, 0.9315], ["C", "2i", 0.2083, 0.3179, 0.5217], ["C", "2i", 0.3367, 0.1763, 0.504], ["H", "2i", 0.091, 0.8244, 0.5501], ["H", "2i", 0.0905, 0.4214, 0.6751], ["H", "2i", 0.1127, 0.1752, 0.6672], ["H", "2i", 0.2873, 0.4649, 0.5169], ["H", "2i", 0.3024, 0.3713, 0.3106], ["H", "2i", 0.3253, 0.3746, 0.7338], ["H", "2i", 0.3652, 0.8877, 1.0001], ["H", "2i", 0.3966, 0.8459, 0.4474], ["O", "2i", 0.2675, 0.0006, 0.4511], ["O", "2i", 0.4749, 0.7422, 0.4438], ["N", "2i", 0.0186, 0.2598, 0.425], ["Cl", "2i", 0.0995, 0.7909, 0.1442], ["Cl", "2i", 0.3282, 0.3791, 0.0576], ["Cl", "2i", 0.3945, 0.9019, 0.7454]], "relaxed_in": "r²SCAN+rVV10", "starting_structure": "a measured one from the Crystallography Open Database"}, "values": {"band_gap_eV": 3.98, "gap_type": "indirect, but nearly direct", "valence_top_at": "zone-boundary point k = (0.5, 0, 0)", "conduction_bottom_at": "near k = (−0.54, 0.3, 0.25)", "least_direct_gap_eV": 4.01, "least_direct_gap_at": "zone-boundary point k = (0.5, 0, 0)", "band_gap_with_spin_orbit_eV": 3.98}, "ground_state": {"method": "r²SCAN+rVV10", "program": "dft", "energy_above_hull_meV_per_atom": 244, "band_gap_eV": 3.16, "magnetic_order": "none"}, "notes_on_the_results": {"notes": ["Spin–orbit coupling doesn't change the gap in r²SCAN on this structure, and so is taken not to change HSE06's.", "The remaining notes are on the crystal's structure and ground state.", "Its volume ends 7% smaller than in the measured structure from which it began. The calculation leaves out thermal and zero-point expansion."]}, "run_times": {"this_property": ["HSE06 single point with band energies (46 atoms, 12 k-points, bands at 5 k-points): 51 s on 16 vCPUs (Intel Xeon).", "r²SCAN single point, 2 runs (46 atoms): 12 s (24 k-points) and 27 s (80 k-points) on 16 vCPUs (Intel Xeon).", "r²SCAN single point with band energies, 3 runs (46 atoms, 24 k-points): from 24 s (bands at 45 k-points) to 32 s (bands at 75 k-points) on 16 vCPUs (Intel Xeon), summing to 84 s.", "r²SCAN+SOC single point with band energies (46 atoms, 24 k-points, with a search for the band edges over many further k-points): 45 s on 16 vCPUs (Intel Xeon).", "Together these used 58 vCPU-minutes.", "Of these, the runs added for a study of the band edges with spin–orbit coupling (methods run: r²SCAN, r²SCAN+SOC) used 45 vCPU-minutes.", "A calculation may also rest on runs that weren't added for it."]}}